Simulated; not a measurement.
{"material": "NbRh on BP(110)", "family": "metallic compounds on III–V and II–VI semiconductors", "design": {"semiconductor": "BP", "face": "(110)", "contact": "NbRh"}, "name": "NbRh on BP(110)", "semiconductor": "BP", "semiconductor_face": "(110)", "contact": "NbRh", "contact_structure": "relaxed from COD 2310202", "contact_space_group": "P4/mmm", "spin": "none, so any magnetic order is left out", "terminating_element": null, "segregated_element": null, "method": "Periodic cells of alternating semiconductor and contact, each with two interfaces and its own orientation of the contact, which takes the strain. The learned potential PET-MAD chose each cell's endings and arrangement. Our DFT code then relaxed all but the semiconductor's middle in r²SCAN (PAW, 480 eV). A barrier joins r²SCAN's Fermi level to the bulk's HSE06 band edges through the electrostatic potential in that middle, with spin–orbit coupling in the valence edge. It and the interface energy are means of the cell's two interfaces. The interface energy is against the bulk semiconductor and the strained contact, whose strain energy is the learned potential's, at the chemical potentials given, which are in the middle of any range that is left free, and against the pure element for any added atoms. That with no reservoir has each cell at the potentials that favour it least, of those that the two crystals allow. A relaxation has settled once its forces are under 0.12 eV/Å and the next step promises under 0.03 eV, or once they are under 0.35 eV/Å and two steps have gained under 0.03 eV.", "check_against_measurements": {"summary": "This method failed its comparison with measurements on such contacts. Against 47 published barriers of cleanly laid contacts on III–V crystals, nearly all pure metals and two on an antimony-covered face, it was 0.30 eV off (root mean square), and 0.19 eV too low on average. The difference between two contacts on one crystal was 0.22 eV off, which is worse than the 0.17 eV of predicting none, though the difference between two semiconductors under one metal did beat that. These compounds, the ordered alloys and interface energies are unchecked. So these values are this method's, and aren't known to be a real contact's.", "properties": {}}, "notes": ["with one cell, the barrier is that of the arrangement found, and another search could give a different one", "every interface is clean and at 0 K; the search lets the outer 3 to 4 Å of each crystal mix, which for a reactive metal can take up most or all of the contact, as that may be only 11 Å thick", "the search is short and can miss the lowest arrangement, and the barriers have no image lowering or band bending", "the k-mesh is shifted to leave out the zone's centre, so states at a band's very edge aren't sampled; a negative barrier means that the Fermi level lies in the band, and its size is rough", "VASP supplied the band edges' small steps from the k-mesh to the true extrema, and the spin–orbit shift"], "caution": "Some of these results are doubtful; see the notes after them.", "electron_barrier_eV": 1.36, "hole_barrier_eV": 0.59, "hse06_band_gap_eV": 1.95, "interface_energy_J_per_m2": 1.06, "interface_energy_with_no_reservoir_J_per_m2": 2.01, "values_are": "means over the cells", "cells_without_a_result": 0, "barrier_standard_error_eV": 0.14, "barrier_standard_error_is": "from the 0.14 eV by which such a contact's cells usually scatter", "chemical_potentials_against_the_elements_eV": {"B": -0.48, "P": -0.48, "Nb": -0.45, "Rh": -0.45}, "cells": [{"contact_face": "(100)", "contact_strains_percent": [1.9, -2.6], "area_angstrom2": 43.6, "formula": "B37Nb16P43Rh21", "electron_barrier_eV": 1.36, "hole_barrier_eV": 0.59, "interface_energy_J_per_m2": 1.06, "rough_electron_barriers_at_the_semiconductors_upper_and_lower_faces_from_the_field_in_its_middle_eV": [1.26, 1.46], "k_mesh": [6, 4, 1], "largest_force_eV_per_angstrom": 0.127, "relaxation_settled": true, "thickest_mixed_layer_angstrom": 0.0, "contact_atoms": 37, "contact_atoms_over_3.6_angstrom_from_the_semiconductors": 21, "structure_from_the_learned_potential": {"lattice_angstrom": [[3.205, 4.532, 0.0], [-6.409, 4.532, 0.0], [-3.355, 0.508, 35.308]], "species": ["Rh", "Rh", "Rh", "Rh", "Nb", "Nb", "Nb", "Nb", "Rh", "Rh", "Rh", "Rh", "P", "Rh", "B", "P", "P", "P", "B", "B", "P", "B", "P", "P", "B", "B", "P", "P", "B", "B", "P", "B", "P", "B", "P", "B", "P", "B", "P", "B", "P", "B", "P", "B", "P", "B", "P", "B", "P", "B", "P", "B", "P", "B", "P", "B", "P", "B", "P", "B", "P", "B", "P", "B", "P", "B", "P", "B", "P", "B", "P", "B", "P", "B", "P", "B", "P", "B", "B", "P", "P", "B", "P", "P", "P", "B", "B", "P", "B", "P", "P", "P", "Rh", "P", "Rh", "Rh", "Rh", "Nb", "Nb", "Nb", "Nb", "Rh", "Rh", "Rh", "Rh", "Nb", "Nb", "Nb", "Nb", "Rh", "Rh", "Rh", "Rh", "Nb", "Nb", "Nb", "Nb"], "cartesian_positions_angstrom": [[-4.013, 7.48, -14.817], [-1.091, 5.407, -14.818], [-2.68, 3.154, -14.804], [-5.631, 5.242, -14.769], [1.392, 5.301, -13.673], [-0.217, 3.111, -13.522], [-1.641, 7.528, -13.099], [-3.092, 5.183, -12.796], [0.424, 0.883, -12.079], [-4.222, 7.604, -12.112], [-2.276, 2.604, -12.012], [-0.079, 4.435, -11.043], [-1.628, 6.01, -10.762], [-4.339, 3.866, -10.626], [2.87, 4.244, -10.487], [-4.485, 6.094, -10.485], [-1.549, 1.202, -10.399], [-0.009, 3.425, -8.896], [-1.646, 6.81, -8.87], [-1.564, 2.248, -8.76], [-3.218, 7.974, -8.751], [1.604, 2.315, -8.734], [-3.169, 3.326, -8.748], [-1.611, 5.65, -7.264], [-0.002, 4.537, -7.255], [-3.204, 4.522, -7.212], [-4.798, 5.664, -7.204], [1.607, 5.658, -7.185], [0.01, 0.031, -7.177], [-1.599, 6.79, -5.633], [-3.202, 3.396, -5.604], [1.605, 2.27, -5.608], [-3.196, 7.927, -5.605], [-1.603, 2.267, -5.6], [-0.003, 3.406, -5.628], [-3.205, 4.532, -4.006], [-1.602, 5.665, -4.006], [0.0, 0.0, -4.006], [-4.807, 5.665, -4.006], [0.0, 4.532, -4.006], [-1.602, 1.133, -4.006], [-1.602, 6.798, -2.403], [-3.205, 3.399, -2.403], [1.602, 2.266, -2.403], [-3.205, 7.931, -2.403], [-1.602, 2.266, -2.403], [0.0, 3.399, -2.403], [-3.205, 4.532, -0.801], [-1.602, 5.665, -0.801], [0.0, 0.0, -0.801], [-4.807, 5.665, -0.801], [0.0, 4.532, -0.801], [-1.602, 1.133, -0.801], [-1.602, 6.798, 0.801], [-3.205, 3.399, 0.801], [1.602, 2.266, 0.801], [-3.205, 7.931, 0.801], [-1.602, 2.266, 0.801], [0.0, 3.399, 0.801], [-3.205, 4.532, 2.403], [-1.602, 5.665, 2.403], [0.0, 0.0, 2.403], [-4.807, 5.665, 2.403], [0.0, 4.532, 2.403], [-1.602, 1.133, 2.403], [-1.602, 6.798, 4.006], [-3.205, 3.399, 4.006], [1.602, 2.266, 4.006], [-3.205, 7.931, 4.006], [-1.602, 2.266, 4.006], [0.0, 3.399, 4.006], [-3.224, 4.521, 5.608], [-1.618, 5.648, 5.606], [0.017, 0.007, 5.634], [-4.795, 5.682, 5.61], [-0.004, 4.526, 5.614], [-1.606, 1.124, 5.606], [1.638, 2.306, 7.192], [-1.627, 2.274, 7.186], [0.004, 3.364, 7.2], [-3.243, 3.361, 7.201], [-1.628, 6.766, 7.221], [-3.179, 7.967, 7.283], [-1.622, 5.475, 8.72], [-1.656, 1.171, 8.775], [-3.298, 4.486, 8.787], [0.03, 4.455, 8.803], [-4.752, 5.793, 8.814], [0.018, 0.194, 8.814], [-3.459, 3.541, 10.536], [0.059, 3.532, 10.586], [-1.691, 6.438, 10.644], [-4.256, 7.029, 10.818], [-0.144, 0.076, 10.791], [-1.635, 2.003, 10.966], [-0.548, 5.061, 12.265], [-4.777, 4.636, 12.29], [-2.734, 6.417, 12.957], [-2.83, 3.124, 13.046], [0.354, 2.374, 13.04], [2.008, 4.576, 13.093], [-1.165, 3.803, 14.774], [-4.176, 5.701, 14.829], [0.34, 5.946, 14.832], [-2.469, 8.101, 14.795], [-0.36, 1.375, 15.908], [-3.404, 3.596, 16.391], [1.401, 3.528, 15.893], [-1.918, 5.939, 16.339], [-0.965, 3.526, 17.577], [-4.402, 5.914, 17.621], [0.622, 5.778, 17.614], [-2.764, 8.209, 17.614], [-0.316, 1.32, 19.084], [-3.473, 3.569, 19.1], [1.304, 3.586, 19.007], [-1.885, 5.837, 19.004]]}, "structure_relaxed_in_r2scan": {"lattice_angstrom": [[3.205, 4.532, 0.0], [-6.409, 4.532, 0.0], [-3.878, 0.859, 35.4]], "species": ["Rh", "Rh", "Rh", "Rh", "Nb", "Nb", "Nb", "Nb", "Rh", "Rh", "Rh", "Rh", "P", "Rh", "B", "P", "P", "P", "B", "B", "P", "B", "P", "P", "B", "B", "P", "P", "B", "B", "P", "B", "P", "B", "P", "B", "P", "B", "P", "B", "P", "B", "P", "B", "P", "B", "P", "B", "P", "B", "P", "B", "P", "B", "P", "B", "P", "B", "P", "B", "P", "B", "P", "B", "P", "B", "P", "B", "P", "B", "P", "B", "P", "B", "P", "B", "P", "B", "B", "P", "P", "B", "P", "P", "P", "B", "B", "P", "B", "P", "P", "P", "Rh", "P", "Rh", "Rh", "Rh", "Nb", "Nb", "Nb", "Nb", "Rh", "Rh", "Rh", "Rh", "Nb", "Nb", "Nb", "Nb", "Rh", "Rh", "Rh", "Rh", "Nb", "Nb", "Nb", "Nb"], "cartesian_positions_angstrom": [[-3.584, 7.137, -14.882], [-0.58, 4.974, -14.887], [-2.191, 2.7, -14.978], [-5.239, 4.899, -14.896], [1.8, 4.808, -13.62], [0.177, 2.589, -13.545], [-1.3, 7.18, -13.157], [-2.866, 4.821, -13.393], [0.882, 0.368, -12.112], [-3.921, 7.203, -12.061], [-2.019, 2.384, -12.211], [-0.047, 4.312, -11.104], [-1.413, 6.067, -10.699], [-3.013, 4.567, -10.807], [2.877, 4.228, -10.536], [-4.648, 5.956, -10.368], [-1.569, 1.141, -10.38], [-0.012, 3.401, -8.879], [-1.54, 6.85, -8.87], [-1.579, 2.233, -8.757], [-3.187, 7.926, -8.81], [1.583, 2.292, -8.69], [-3.137, 3.41, -8.784], [-1.581, 5.678, -7.251], [0.002, 4.534, -7.251], [-3.174, 4.544, -7.205], [-4.796, 5.645, -7.167], [1.614, 5.641, -7.181], [0.013, -0.009, -7.196], [-1.587, 6.8, -5.626], [-3.189, 3.404, -5.606], [1.604, 2.264, -5.595], [-3.195, 7.92, -5.603], [-1.598, 2.26, -5.601], [0.0, 3.399, -5.625], [-3.205, 4.532, -4.006], [-1.602, 5.665, -4.006], [0.0, 0.0, -4.006], [-4.807, 5.665, -4.006], [0.0, 4.532, -4.006], [-1.602, 1.133, -4.006], [-1.602, 6.798, -2.403], [-3.205, 3.399, -2.403], [1.602, 2.266, -2.403], [-3.205, 7.931, -2.403], [-1.602, 2.266, -2.403], [0.0, 3.399, -2.403], [-3.205, 4.532, -0.801], [-1.602, 5.665, -0.801], [0.0, 0.0, -0.801], [-4.807, 5.665, -0.801], [0.0, 4.532, -0.801], [-1.602, 1.133, -0.801], [-1.602, 6.798, 0.801], [-3.205, 3.399, 0.801], [1.602, 2.266, 0.801], [-3.205, 7.931, 0.801], [-1.602, 2.266, 0.801], [0.0, 3.399, 0.801], [-3.205, 4.532, 2.403], [-1.602, 5.665, 2.403], [0.0, 0.0, 2.403], [-4.807, 5.665, 2.403], [0.0, 4.532, 2.403], [-1.602, 1.133, 2.403], [-1.602, 6.798, 4.006], [-3.205, 3.399, 4.006], [1.602, 2.266, 4.006], [-3.205, 7.931, 4.006], [-1.602, 2.266, 4.006], [0.0, 3.399, 4.006], [-3.223, 4.522, 5.606], [-1.616, 5.649, 5.603], [0.019, 0.012, 5.63], [-4.791, 5.682, 5.606], [-0.002, 4.531, 5.604], [-1.602, 1.13, 5.605], [1.643, 2.308, 7.185], [-1.623, 2.285, 7.177], [0.011, 3.373, 7.181], [-3.241, 3.362, 7.194], [-1.626, 6.76, 7.219], [-3.175, 7.968, 7.268], [-1.622, 5.473, 8.721], [-1.651, 1.183, 8.763], [-3.295, 4.478, 8.782], [0.041, 4.457, 8.797], [-4.745, 5.794, 8.81], [0.016, 0.2, 8.804], [-3.466, 3.536, 10.53], [0.096, 3.473, 10.552], [-1.712, 6.433, 10.653], [-4.216, 6.996, 10.866], [-0.164, 0.063, 10.783], [-1.63, 1.994, 10.979], [-0.577, 4.995, 12.206], [-4.781, 4.593, 12.268], [-2.773, 6.282, 13.0], [-2.903, 3.013, 13.071], [0.364, 2.39, 13.103], [2.01, 4.618, 13.114], [-1.26, 3.706, 14.74], [-4.289, 5.599, 14.826], [0.251, 5.8, 14.819], [-2.6, 8.009, 14.739], [-0.437, 1.354, 16.0], [-3.482, 3.464, 16.371], [1.36, 3.467, 16.036], [-2.057, 5.868, 16.334], [-1.073, 3.558, 17.6], [-4.391, 5.861, 17.641], [0.512, 5.792, 17.612], [-2.758, 8.137, 17.602], [-0.379, 1.299, 19.003], [-3.487, 3.578, 19.122], [1.253, 3.56, 19.068], [-1.911, 5.863, 19.056]]}}], "notes_on_the_results": {"notes": ["in cell 1 the two interfaces together are rich in the semiconductor's anions, as the search could choose among a face's endings and add atoms; a real contact with fewer to draw on could have another barrier", "the search could add or remove atoms at the chemical potentials given, as if from a reservoir, and the interface energy includes what that gained; had the two crystals been their only source, with pure elements left over, the same cells would give 2.01 J/m², or less if those elements reacted in turn"]}, "run_times": ["structure search with the learned potential PET-MAD (117 atoms): 768 s on 16 vCPUs (AMD EPYC).", "r²SCAN relaxation in our DFT code (117 atoms): 180 s on 16 vCPUs (AMD EPYC).", "r²SCAN single point in our DFT code (117 atoms): 301 s on 16 vCPUs (AMD EPYC)."]}